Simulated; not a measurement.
{"formula": "Ba6As3O", "space_group": "Cmc2_1", "property": "lattice thermal conductivity", "of": {"temperature_K": 600}, "method": {"name": "the phonons' Boltzmann equation with three-phonon, four-phonon and isotope scattering but none by electrons or spins, and wave-like tunnelling between branches, on forces from r²SCAN+rVV10", "program": "The DFT code, phono3py 4.13 and FourPhonon 1.3, with our own scripts for the force constants", "known_error": "In our tests near 300 K, some in PBEsol, crystals that were too anharmonic for this method or had imaginary modes came out at 0.3 to 4 times the measured value."}, "notes": ["The crystal is taken as perfectly ordered, and any mixing of its elements on one kind of site, as in a solid solution, would usually lower the conductivity, and greatly if their masses differ widely.", "The forces are those of the ferromagnetic state that was calculated, at 0 K. Heat that the spins carry is left out, and so is their scattering of phonons. That scattering would lower the lattice's part, above all where the spins are disordered. In r²SCAN+rVV10 the crystal has no gap, or one of under 0.1 eV. Heat that electrons carry, which is most of a good metal's, is left out, and so is their scattering of phonons. In our test, InAs, InSb and black phosphorus, whose calculated gaps are under 0.1 eV, came within 13% of their measured conductivities. Cu, TiC and θ-TaN came within 15% of the lattice's part in published calculations that have that scattering, but W was 4 times as high. Al was about 2 to 3.5 times as high as published even without it. TiN, HfN, TaC and NbC, which were checked for their high values, were 4 to 9 times as high as published lattice parts.", "An element's sites are numbered in the order in which the structure lists them.", "The supercells' electrons are smeared by 0.2 eV, which weakens any anomaly that comes from the Fermi surface.", "Wavevectors q are in the reciprocal axes of the conventional cell. After ≡ comes the shortest equivalent one.", "The remaining notes are on the crystal's structure and ground state.", "r²SCAN+rVV10 can give a metal moments that are too large, or that the real one lacks, and can choose the wrong order."], "caution": "Some of these results are doubtful; see the notes after them.", "values": {"conductivity_W_per_m_K": null}, "structure": {"cell": {"a": 12.676, "b": 15.778, "c": 7.624}, "sites": [["Ba", "4a", 0, 0.0394, 0], ["Ba", "4a", 0, 0.2118, 0.4726], ["Ba", "8b", 0.1502, 0.2598, 0.9932], ["Ba", "8b", 0.1534, 0.4836, 0.4587], ["As", "4a", 0, 0.3788, 0.7374], ["As", "8b", 0.1811, 0.1049, 0.69], ["O", "4a", 0, 0.1807, 0.1399]], "relaxed_in": "r²SCAN+rVV10", "starting_structure": "a calculated one from the Alexandria database"}, "ground_state": {"method": "r²SCAN+rVV10", "program": "dft", "energy_above_hull_meV_per_atom": 73, "magnetic_order": "ferromagnetic", "kind_of_order_is_decided_in_this_method": false}, "notes_on_the_results": {"notes": ["The conductivity isn't settled, since in displacements as large as thermal motion's at 600 K the cubic forces are 33.0% of the harmonic ones, and we trust force constants of the lattice at rest only up to 30%. Its phonons' widths are on average 7.3% of their frequencies. The fitted force constants give no imaginary phonon.", "The solution itself came to 0.52 W/(m K), as a mean over directions. That and the figures below may be far off, and count as no values. In our tests, crystals that were too anharmonic mostly came out at 0.4 to 0.9 times their measured conductivities, but CuI at 4 times. The force constants were fitted to the forces in 70 randomly displaced supercells, without the long-range forces of Born charges, which need a gap.", "By direction, the solution came to 0.49 W/(m K) along a, 0.45 along b and 0.61 along c.", "The heat capacity is 1.08 MJ/(m³ K). In displacements as large as classical thermal motion's, the cubic forces are 33% of the harmonic ones. The strongest bonds set that figure, which says little of a loosely held atom. Over all the modes, most of which carry little heat, the phonons' widths are on average 7.3% of their frequencies. Four-phonon collisions make 10% of the scattering of those that carry the heat.", "Half of the heat is carried by phonons below 22 cm⁻¹, and nine tenths below 56, in a spectrum that reaches 311 and whose widest gap runs from 148 to 255. Half is carried by free paths of over 14 nm, in modes that hold 0.68% of the heat capacity. Half is carried by phonons that are faster than 1.5 km/s, and half by those that live longer than 7.0 ps. These medians follow whichever modes still carry the heat, so more scattering can raise them.", "By frequency, 37% of the heat is carried below 20 cm⁻¹, and from there, in steps of 10 cm⁻¹, the shares are 31, 15, 5, 3, 3 and 2%, with 4% above 80. By branch, counted from the lowest at each wavevector, the first 6 carry 18, 30, 26, 6, 3 and 1%, and the other 54 together 15%.", "These are the 8 modes with the largest shares of the heat on this mesh of 270 wavevectors, each with its number of equivalent wavevectors, its frequency, speed and lifetime, and their joint share: branch 3 at q = (0, 0, 1/9), ×2, 17 cm⁻¹, 3.4 km/s, 29 ps, 5.7%; branch 2 at q = (0, 1/3, 1/9), ×4, 15 cm⁻¹, 1.9 km/s, 20 ps, 3.0%; branch 3 at q = (1/5, 0, 0), ×2, 16 cm⁻¹, 3.0 km/s, 16 ps, 2.9%; branch 2 at q = (1/5, 1/3, 1/9), ×8, 17 cm⁻¹, 1.6 km/s, 16 ps, 2.9%; branch 2 at q = (1/5, 0, 1/9), ×4, 13 cm⁻¹, 1.7 km/s, 29 ps, 2.9%; branch 3 at q = (1/5, 0, 1/9), ×4, 22 cm⁻¹, 2.9 km/s, 10.0 ps, 2.9%; branch 3 at q = (0, 1/3, 0), ×2, 22 cm⁻¹, 3.0 km/s, 11 ps, 2.7%; branch 3 at q = (0, 1/3, 1/9), ×4, 25 cm⁻¹, 2.8 km/s, 7.7 ps, 2.5%. The modes nearest Γ also stand for the longer waves that the mesh misses, so their shares, and those of the lowest frequencies, depend on the mesh.", "It would be 8% higher without four-phonon scattering, the same with one isotope of each element, and 1% lower by relaxation times, which treat every collision as resisting the flow. Tunnelling between modes gives 33% of it, or 0.17 W/(m K), which is left out of the shares of the heat above. Our own correction for the longest sound waves, which phono3py's mesh samples poorly, gives 10% of the conductivity. In grains of 100 nm, whose walls scatter every phonon, it is 0.45 W/(m K), or 87% as much. That includes 0.17 W/(m K) of tunnelling, which was calculated again with the walls' scattering added to the modes' widths. Of the heat in those grains, tunnelling aside, half is carried below 25 cm⁻¹ and nine tenths below 64, and the lowest three branches carry 70%. With tunnelling, the conductivity within such a grain is 0.43 W/(m K) along a, 0.41 along b and 0.52 along c. Tunnelling isn't calculated again for the mean values without four-phonon scattering and with one isotope of each element, but is held at 0.17 W/(m K).", "By the fitted force constants, the lowest optical mode at Γ is 33 cm⁻¹, with 68% of its kinetic energy on Ba (49% on Ba3 and 17% on Ba4) and 31% on As (24% on As1); and the lowest mode of the waves that double the cell, at the zone-boundary point q = (1, 0, 0) ≡ (0, 1, 0), is 19 cm⁻¹, moving the atoms mostly along a, with 71% of its kinetic energy on Ba (35% on Ba4 and 20% on Ba3) and 29% on As (15% on As2 and 14% on As1). Under 40 cm⁻¹ the fit can be off by tens of cm⁻¹, and can hide a weak instability. A mode can be low because its atoms are heavy, so these shares needn't show which atom is held most loosely.", "At 600 K its phonons are strongly damped. Heat then also shifts their frequencies, which is left out, and can change the value by a third or more.", "A separate calculation of its harmonic spectrum, by frozen waves, found no imaginary mode at its own wavevectors.", "The remaining notes are on the crystal's structure and ground state.", "The magnetic order is undecided, since a rougher run with opposed spins, which are slight within the atomic spheres, ended near or below parallel spins and wasn't followed up."]}, "run_times": {"this_property": ["Drawing of randomly displaced supercells: 2 s on 4 vCPUs (Intel Xeon).", "r²SCAN+rVV10 single point, 74 runs (spin-polarised): from 71 s (60 atoms, 2×2×2 k-mesh) to 15 min (100 atoms, 12 k-points) on 16 vCPUs, summing to 5.9 h.", "phono3py and FourPhonon, phonon Boltzmann transport with three-phonon scattering and randomly sampled four-phonon processes, after a fit of force constants to given forces (20 atoms, 270 three-phonon q-points): 7.3 min on 16 vCPUs (AMD EPYC).", "Together these used 97 vCPU-hours."]}}